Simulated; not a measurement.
{"formula": "Ge2SiS4", "space_group": "P2_1/c", "property": "vacancy", "of": {"defect": "Si vacancy", "charge": 0}, "method": {"name": "r²SCAN+rVV10 supercell, relaxed in a fixed cell", "program": "dft", "known_error": "In 25 pure metals the vacancy's energy was 0.3 eV from the measured one on average and up to 1.1 eV off, and five vacancies other than O's in compounds with a gap were 0.2 to 1.1 eV too low; no alloy or metallic compound was checked, and of magnetic compounds only two oxides, whose O vacancies were 0.3 and 0.9 eV too high."}, "notes": ["Only the neutral defect was calculated, though in a crystal with a gap a charged one may cost less.", "The remaining notes are on the crystal's structure and ground state.", "The gap in r²SCAN+rVV10 is typically 20 to 30% too narrow, by our tests."], "structure": {"cell": {"a": 8.015, "b": 8.38, "c": 10.923, "beta": 117.37}, "sites": [["Ge", "4e", 0.0347, 0.1679, 0.2803], ["Ge", "4e", 0.4754, 0.747, 0.9026], ["Si", "4e", 0.1997, 0.7179, 0.5298], ["S", "4e", 0.0659, 0.1902, 0.6043], ["S", "4e", 0.1939, 0.6237, 0.7101], ["S", "4e", 0.2487, 0.5411, 0.4064], ["S", "4e", 0.4319, 0.6296, 0.0857]], "relaxed_in": "r²SCAN+rVV10", "starting_structure": "a guess, made by putting other elements into another crystal's structure, and relaxing or resizing it with learned potentials"}, "values": {"formation_energy_with_its_atom_put_in_its_element_eV": null, "element_as": null, "change_of_net_moment_muB": null}, "ground_state": {"method": "r²SCAN+rVV10", "program": "dft", "energy_above_hull_meV_per_atom": 56, "magnetic_order": "none"}, "notes_on_the_results": {"notes": ["Its energy isn't settled. Of the 63 atoms over 5.0 Å away, it moves 3 by more than the 0.5 Å that is allowed. The largest such move is S's 0.94 Å, so the supercell may be too small for it, or the crystal unstable. In a supercell of 84 atoms that repeats every 11.6 Å, the calculation gave 2.37 eV for the vacancy, against Si (space group Fd-3m). A lone vacancy's energy in this crystal may be very different, so nothing here counts as a value. A learned potential (PET-OMat) gave DFT its first guess. Ten further starting structures for DFT had a new bond or two between the vacancy's anions, or one anion moved into the empty site. Those gave no clearly lower form."]}, "run_times": {"this_property": ["The learned potential PET-OMat, relaxations of a supercell with a vacancy (83 atoms, 1 defect position): 98 s on 16 vCPUs (AMD EPYC).", "r²SCAN+rVV10 relaxation in a fixed cell, 14 runs (4 k-points): from 1.7 min (84 atoms, 12 steps) to 9.3 min (83 atoms, 21 steps) on 16 vCPUs (Intel Xeon), summing to 42 min.", "r²SCAN+rVV10 single point, 29 runs: from 21 s (28 atoms, 36 k-points) to 90 s (83 atoms, 4 k-points, spin-polarised) on 16 vCPUs, summing to 26 min.", "r²SCAN+rVV10 single point (28 atoms, 12 k-points): 26 s on 4 vCPUs (Intel Xeon).", "Together these used 19 vCPU-hours.", "Its runs, timed or not, include those on the perfect crystal, but not any shared ones behind its element's energy."]}}